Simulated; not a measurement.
{"formula": "ZnV4(PO4)6", "space_group": "P-1", "property": "Bader charges", "method": {"name": "r²SCAN+U (U = 1 eV on V), with Bader's analysis of the density", "program": "our DFT code", "known_error": "In our tests on over 100 crystals, our DFT code's and VASP's mean charges of an element differed by 0.01 e in the median, and by about 0.3 e at most, in perchlorates, where our DFT code's match a calculation with all the electrons."}, "notes": ["Sites are numbered by element in the order of the structure's list, and are given only where an element's atoms differ by 0.05 e or more.", "A Bader charge is not an oxidation state: in a salt it's usually smaller, and in an alloy it also counts how the atoms share the space.", "Our own script averages the atoms' charges, and gives any maximum of the density on a bond between two like atoms of a non-metal or metalloid to those atoms.", "The remaining notes are on the crystal's structure and ground state.", "r²SCAN+U can choose the wrong magnetic order, or give one to a crystal that really has none.", "A U can give moments to a compound with one d electron that really has none, as it does the metal SrVO₃, and VO₂, whose ions really pair."], "structure": {"cell": {"a": 6.153, "b": 8.151, "c": 9.34, "alpha": 109.66, "beta": 105.72, "gamma": 101.8}, "sites": [["Zn", "1a", 0, 0, 0], ["V", "2i", 0.058, 0.7163, 0.5216], ["V", "2i", 0.3725, 0.4779, 0.1162], ["P", "2i", 0.1133, 0.6103, 0.8385], ["P", "2i", 0.2082, 0.1615, 0.7559], ["P", "2i", 0.3797, 0.2443, 0.3463], ["O", "2i", 0.0059, 0.1923, 0.6418], ["O", "2i", 0.0789, 0.5453, 0.6525], ["O", "2i", 0.0983, 0.5108, 0.1468], ["O", "2i", 0.1482, 0.8101, 0.9102], ["O", "2i", 0.1956, 0.9627, 0.6966], ["O", "2i", 0.2125, 0.2322, 0.9344], ["O", "2i", 0.2326, 0.2976, 0.4569], ["O", "2i", 0.2522, 0.0544, 0.2146], ["O", "2i", 0.3285, 0.5572, 0.9224], ["O", "2i", 0.3678, 0.7272, 0.5369], ["O", "2i", 0.4191, 0.3852, 0.2728], ["O", "2i", 0.4476, 0.2816, 0.762]], "relaxed_in": "r²SCAN+U (U = 1 eV on V)", "starting_structure": "a calculated one from the Materials Project"}, "values": {"mean_charges_e": {"Zn": 1.48, "V": 2.3, "P": 3.89, "O": -1.42}, "charges_of_unlike_sites_e": {"O1": -1.42, "O2": -1.44, "O3": -1.4, "O4": -1.51, "O5": -1.45, "O6": -1.43, "O7": -1.36, "O8": -1.47, "O9": -1.47, "O10": -1.36, "O11": -1.41, "O12": -1.32}, "mean_basin_volumes_Å3": {"Zn": 9.3, "V": 6.9, "P": 2.8, "O": 14.1}}, "ground_state": {"method": "r²SCAN+U", "program": "our DFT code", "energy_above_hull_meV_per_atom": 34, "magnetic_order": "antiferromagnetic"}, "notes_on_the_results": {"notes": ["The basins leave out 2% of the cell, where the density is under 0.001 electrons per bohr³."]}, "run_times": {"this_property": ["Our DFT code, r²SCAN+U single point with Bader charges (70 atoms, 48 k-points, spin-polarised): 5.0 min on 16 vCPUs (AMD EPYC)."]}}